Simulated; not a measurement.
{"formula": "BPO4", "space_group": "I-4", "property": "relaxed structure and ground state", "method": {"name": "optB88-vdW", "program": "VASP 6.6.1", "in_general": "The crystal is relaxed with density functional theory in VASP, a plane-wave PAW code, using optB88-vdW, a nonlocal van der Waals functional, with spin. DFT starts from a learned potential's guess (PET-MAD or PET-OMat) where that lies near the starting structure, and from the starting structure too where the guess goes far. A few collinear magnetic orders are tried wherever a moment survives, and the relaxation keeps the starting symmetry unless such an order lowers it. All this is at 0 K, for perfectly ordered crystals, without zero-point energy, spin–orbit coupling or a Hubbard U. VASP gives the energies, forces and stresses, and our own optimiser moves the atoms and the cell, with the stress corrected for the finite cutoff."}, "values": {"volume_Å3_per_atom": 10.47, "density_g_per_cm3": 2.8, "formation_energy_eV_per_atom": -2.429, "band_gap_eV": 7.36, "least_direct_gap_eV": 7.66, "magnetic_order": "none"}, "structure": {"cell": {"a": 4.332, "c": 6.696}, "sites": [["B", "2a", 0, 0, 0], ["P", "2c", 0, 0.5, 0.25], ["O", "8g", 0.1463, 0.2408, 0.1231]], "relaxed_in": "optB88-vdW", "starting_structure": "a measured one from the Crystallography Open Database", "before_relaxation": {"space_group": "I-4", "cell": {"a": 4.332, "c": 6.64}, "sites": [["B", "2a", 0, 0, 0], ["P", "2c", 0, 0.5, 0.25], ["O", "8g", 0.138, 0.24, 0.119]]}}, "measured": ["Measured at an unlisted temperature: a = 4.332 Å and c = 6.640 Å (Zeitschrift für Physikalische Chemie, Abteilung B: Chemie der Elementarprozesse, Aufbau der Materie 24, 215, 1934; COD 1010299). Cells that old were often given in kX units, and so may be 0.2% too short. The relaxed volume is 0.8% larger. In the measured cell, the relaxed fractional coordinates put every atom within 0.05 Å of its measured place."], "notes_on_the_results": {"notes": ["Relaxed BPO₄: space group I-4, 6 atoms in the primitive cell, 10.47 Å³ per atom, 2.80 g/cm³", "Neighbours: B has 4 O at 1.47 Å. P has 4 O at 1.54 Å. O has 1 B at 1.47 Å and 1 P at 1.54 Å (B–O–P 130°).", "Formation energy: −2.429 eV per atom, from α-rhombohedral B (space group R-3m), black P (space group Cmce; measured enthalpies start from red P or else from white P, which lies higher) and O₂ molecules.", "Magnetism: no moments survive from a start with parallel spins.", "Band gap (optB88-vdW): 7.36 eV, indirect, from the zone-boundary point k = (0, 0, 1) to Γ. The least direct gap is 7.66 eV, at Γ. Here k is in the reciprocal axes of the conventional cell."]}, "run_times": {"this_calculation": ["VASP, optB88-vdW single point, 2 runs (6 atoms): 20 s (75 k-points, spin-polarised, light settings) and 26 s (300 k-points) on 16 vCPUs.", "The learned potential PET-OMat, finite-difference Hessian to precondition DFT's relaxation (6 atoms): 12 s on 4 vCPUs (AMD EPYC).", "VASP, optB88-vdW relaxation (6 atoms, 75 k-points, 3 steps): 45 s on 16 vCPUs (AMD EPYC).", "VASP, optB88-vdW single point with band energies (6 atoms, 144 k-points, bands at 169 k-points): 1.7 min on 16 vCPUs (AMD EPYC).", "Together these used 53 vCPU-minutes."]}}